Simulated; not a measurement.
{"formula": "BaTbAgTe3", "space_group": "Cmcm", "property": "large polarons", "method": {"name": "r²SCAN+rVV10, by Fröhlich's model and Feynman's solution of it, from the band masses, the Born charges and the vibrations at Γ, with the response to a field in r²SCAN", "program": "our DFT code", "known_error": "In our tests on six simple semiconductors and halides, the electrons' coupling lay within 20% of the value that follows from measurements in five (listed by Devreese, arXiv:cond-mat/0004497) and was half of it in CuCl (whose measured phonon we took from memory), and holes, edges of d or f bands and compounds of Pb, Bi or Po weren't tested; none of those tests used our PAW files with 4f in the core."}, "notes": ["Spin–orbit coupling is left out. Where an edge is made of the levels of Te, other than s levels, it can change that carrier's mass severalfold, and the other values change with the mass.", "With 4f held in the core, the band edges are those of the other electrons, and the real crystal may have a 4f level between them.", "Masses are in electron masses, at the polar phonons' energy from each band edge, and α is the Fröhlich coupling. The model leaves out short-range forces, which can trap a carrier whatever its α.", "Here k is in the reciprocal vectors of the cell that is given.", "The remaining notes are on the crystal's structure and ground state.", "Tb is calculated as trivalent, with its 4f electrons held in the core, so their moment and levels are left out. Its PAW file is pslibrary's, regenerated with an added f projector that was set by agreement with VASP.", "r²SCAN+rVV10 puts Cu's and Ag's filled d levels too high, so such a compound's gap is typically 0.6 to 1.1 eV too narrow, and can close.", "With spin–orbit coupling a gap in r²SCAN+rVV10 is usually too narrow, so it needn't be nearer the real one than the gap without.", "The ground state's values with spin–orbit coupling are our DFT code's without it, plus the changes that VASP finds in r²SCAN, since our DFT code can't add it with our PAW files that hold 4f electrons in the core."], "caution": "Some of these results are doubtful; see the notes after them.", "structure": {"cell": {"a": 4.503, "b": 14.973, "c": 11.418}, "sites": [["Ag", "4c", 0, 0.4686, 0.25], ["Ba", "4c", 0, 0.755, 0.25], ["Tb", "4a", 0, 0, 0], ["Te", "4c", 0, 0.0799, 0.25], ["Te", "8f", 0, 0.3606, 0.0515]], "relaxed_in": "r²SCAN+rVV10", "starting_structure": "a calculated one from the Open Quantum Materials Database"}, "values": {"electron_frohlich_coupling": 1.38, "electron_polaron_binding_meV": 24, "electron_polaron_mass_m_e": 0.73, "hole_frohlich_coupling": 1.1, "hole_polaron_binding_meV": 19, "hole_polaron_mass_m_e": 0.42, "mean_longitudinal_polar_phonon_meV": 17}, "ground_state": {"method": "r²SCAN+rVV10", "program": "our DFT code", "energy_above_hull_meV_per_atom": 0, "magnetic_order_without_4f_moments": "none"}, "notes_on_the_results": {"notes": ["ε∞ is 7.98 and ε₀ is 16.0, and 1/ε∞ − 1/ε₀, as a mean over directions, is 0.0625. The longitudinal polar modes that screen most lie between 13 and 19 meV.", "Electrons, at the zone-boundary point k = (0, 1, 0): the conductivity mass is 0.55, and α uses ⟨√m⟩² = 0.60. Summed over the polar modes, α is 1.38, and with a mean phonon of 17 meV the length √(ħ/2mω) is 19.2 Å. The polaron is bound by 24.1 meV, and its mass is 0.73. With the band's anisotropy, the coupling is taken to add to the polaron's mass as α = 1.54 would in a round band. By direction and band, the masses run from about 0.31 to 0.98 or more, so one mass stands for them only roughly.", "Holes, at Γ: the conductivity mass is 0.33, and α uses ⟨√m⟩² = 0.38. Summed over the polar modes, α is 1.10, and with a mean phonon of 17 meV the length √(ħ/2mω) is 24.1 Å. The polaron is bound by 19.1 meV, and its mass is 0.42. With the band's anisotropy, the coupling is taken to add to the polaron's mass as α = 1.34 would in a round band. By direction and band, the masses run from about 0.15 to 0.70 or more, so one mass stands for them only roughly.", "With so narrow a calculated gap, ε∞ and a light band's mass can be far off, and the polarons' values with them.", "The remaining notes are on the crystal's structure and ground state.", "The ground state's band edges weren't searched for again with spin–orbit coupling, so its gap with that may be too wide."]}, "run_times": {"this_property": ["Our DFT code, r²SCAN+rVV10 finite-difference Γ-point phonons with their ground state (12 atoms, 81 k-points): 6.9 min on 16 vCPUs (AMD EPYC).", "Our DFT code, r²SCAN DFPT permittivity and Born charges with their ground state (12 atoms, 81 k-points, 768-point k-mesh for the field's response in a reduced basis): 11 min on 16 vCPUs (AMD EPYC).", "Our DFT code, r²SCAN+rVV10 single point with band energies, 2 runs (12 atoms, 81 k-points, bands at 56 k-points): 10 to 15 s each on 16 vCPUs (AMD EPYC).", "Our DFT code, r²SCAN+rVV10 single point with band energies (12 atoms, 81 k-points, bands at 1 k-point): 10 s on 4 vCPUs (AMD EPYC).", "Together these used 5.0 vCPU-hours."]}}